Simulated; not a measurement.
{"formula": "SrMgAu4Sn2", "space_group": "R-3m", "property": "optical response and colour of a metal", "method": {"name": "r²SCAN", "program": "dft", "known_error": "In our tests on 21 metals, its reflectance near 633 nm missed the measured one by 4 percentage points in the median, but by 19 to 28 in copper, TiN and AuAl₂, and in an earlier test by 38 in VN."}, "notes": ["The spectrum is that of independent particles, without local fields or spin–orbit coupling. The free electrons' damping isn't calculated, but taken as 0.1 eV. The transitions between bands are smeared by 0.1 eV, and their lifetimes, which would smooth peaks and dips, are left out.", "A reflectance is a flat surface's at normal incidence, and the colour is that of its mirror reflection in daylight. They and ε are means over polarisations. The film is free-standing and has that mean ε, and the sunlight is AM1.5G. The sphere is far smaller than the wavelength, and a value for a range is a mean over photon energy. The dip is the lowest clear local minimum from 390 to 750 nm, and its place is only rough.", "r²SCAN puts the filled d bands of Au too high, so any transitions from them begin too low, in a true metal by some tenths of an eV.", "The lowest plasmon is taken as the first energy at which ε₁ rises through zero with an ε₂ under 2, or under 5 if that zero is sharp. The strongest peak of energy loss can lie far higher. Over 8 eV ε₁ often grazes zero, so the plasmon can be many eV wide, and another zero could have counted. Its energy hasn't been tested against measurement."], "values": {"unscreened_plasma_energy_of_free_electrons_eV": 4.61, "least_unscreened_plasma_energy_over_polarisations_eV": 2.76, "polarisation_of_plasmon_and_onset": "across c", "lowest_plasmon_eV": 11.72, "interband_onset_eV": null, "reflectance_percent": {"450 nm": 62, "550 nm": 63, "633 nm": 67, "650 nm": 68}, "permittivity_at_633_nm": {"ε1": -8.0, "ε2": 17}, "dip_in_reflectance": {"wavelength_nm": 420, "reflectance_percent": 59}, "interband_ε2": {"0.5 eV": 58, "0.75 eV": 91, "1 eV": 61, "1.25 eV": 31, "1.5 eV": 23, "2 eV": 17, "3 eV": 12, "5 eV": 4.2}, "plasmonic_quality_−ε1/ε2_at_633_nm": 0.46, "colour_CIELAB": {"L*": 84, "a*": 3, "b*": 2, "C*": 3}, "sunlight_absorbed_by_an_opaque_piece_percent": 31, "daylight_through_a_10_nm_film_percent": 24, "width_of_hyperbolic_range_eV": 0.0, "absorption_of_a_small_sphere_in_water_um2_per_um3": {"400 to 700 nm": 16, "700 to 1350 nm": 3.3}, "mean_interband_ε2_from_800_to_2500_nm": 55}, "structure": {"cell": {"a": 4.726, "c": 27.852}, "sites": [["Sr", "3a", 0, 0, 0], ["Mg", "3b", 0, 0, 0.5], ["Au", "6c", 0, 0, 0.1446], ["Au", "6c", 0, 0, 0.4003], ["Sn", "6c", 0, 0, 0.2467]], "relaxed_in": "r²SCAN", "starting_structure": "a calculated one from the Alexandria database"}, "ground_state": {"method": "r²SCAN", "program": "dft", "energy_above_hull_meV_per_atom": 66, "magnetic_order": "none"}, "notes_on_the_results": {"notes": ["The free electrons' plasma energy is 4.61 eV (5.3 across c and 2.8 along c). The plasmon is given for light polarised across c, where the crystal conducts best. With the transitions between bands, the lowest plasmon lies at 11.72 eV, where that polarisation's ε₁ rises through zero and ε₂, with the free electrons' part, is 1.2.", "Up to 8 eV, the mean ε₂ of the transitions between bands has a local peak of 92 at 0.7 eV. For light polarised across c, the ε₂ of the transitions between bands is already over 1 at 0.3 eV, the lowest energy that is looked at, so no onset is given. A clear window, in which it stays under 1 just above the plasmon, is looked for only where the plasmon lies under 5 eV.", "At 633 nm, by axis, ε is −15 + 14i across c and 5.7 + 25i along c. Depending on the polarisation, it reflects 73% across c and 54% along c, a contrast of 19 points.", "The absorption of a small sphere of it in water has no strong, clear peak between 0.5 and 5 eV, but rises to 109 μm² per μm³ by 5 eV. The sphere's plasmon needs ε₁ near −3.5 and a small ε₂.", "From 0.40 eV to 2.28 eV, ε₁ is negative for one polarisation and positive for another, and that is the widest of several such stretches. But to count as hyperbolic it has to be larger in size than ε₂ in both, and no such range is 0.05 eV wide. Within that stretch it comes nearest at 0.88 eV, where ε is −54 + 98i across c and 25 + 47i along c."]}, "run_times": {"this_property": ["r²SCAN single point with independent-particle optics (8 atoms, 392 k-points, 119 bands, k·p interpolation between the k-points): 69 s on 4 vCPUs (AMD EPYC)."]}}